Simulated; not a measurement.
{"material": "F-43m BN(110) on Fm-3m Ag(110)", "what": "A dielectric film's permittivity, and the inverse capacitance of its ideal interface, calculated in r²SCAN+rVV10", "check_against_measurements": "The interface capacitance from this method failed its check against measurements, so it is only an ideal, abrupt interface's and shouldn't be taken for a real device's. On six measured capacitors it did worse than guessing, being about 60 m²/F too low for two of amorphous Al₂O₃, for which sapphire stood in, and from 7 too low to 9 too high for the others. The permittivities were far better than guessing, but also missed the bars that were set beforehand: the static one through a few crystals with soft modes, and the electronic one narrowly.", "cell": {"method": "Both lattices are from r²SCAN+rVV10 in VASP, and the electrode is strained to fit the film. This is the pair's smallest fit, whose faces needn't be those that would grow. The learned potential PET-MAD, with D3's dispersion, relaxed 32 placings and chose the endings and how the two lie. r²SCAN+rVV10 in our DFT code then relaxed the stack to 0.01 eV/Å, within any symmetry that it nearly had, and with the electrode's last 3 Å held where that potential left it. The DFT runs have no spin. It wasn't searched for unstable modes, and nothing tests whether the two would react.", "film": {"bulk_lattice_lengths_A": [3.611, 3.611, 3.611], "atoms": 136, "thickness_between_outer_atoms_A": 20.4, "plane_at_the_interface_before_relaxing": "4 B and 4 N"}, "electrode": {"bulk_lattice_lengths_A": [4.083, 4.083, 4.083], "atoms": 21, "thickness_between_outer_atoms_A": 8.4, "plane_at_the_interface_before_relaxing": "3 Ag", "strain_in_the_plane": "+2.1% and +2.1%"}, "shortest_distance_across": "2.37 Å, from the electrode's Ag to the film's N"}, "definitions": "The permittivity is along the film's normal. For a film of thickness t, 1/C per area is t/(ε ε₀) plus this one interface's inverse capacitance, and a capacitor's other interface adds its own. t counts from where the film would begin if all its atoms had the density of its middle, and each Å by which that plane is moved into the film adds 11.29/ε m²/F. A negative value only means that the film acts thinner than t. The added oxide thickness is the same quantity in Å of SiO₂. The electrode's imperfect screening is included. A small part of that, the Fermi level's rise within its bands, was worked out from its levels outside the program. Here t counts from 1.54 Å above the electrode's highest atom. Our DFT code's own output counts t from the input's dielectric_boundary, midway between the two sides, and lacks that small part, so it prints another value.", "with_relaxed_ions": {"method": "r²SCAN+rVV10, on 5×4 k-points with 0.15 eV of Gaussian smearing. A charged sheet over the film draws in 3×10¹² holes per cm², and the values come from a straight line through the potential's change in the film. The ions relax in its field, at 0 K, with the film free along its normal and in shear but clamped in its plane. Constant forces cancel those that the first relaxation left. Electrons were tried first, with frozen ions, and gave no value.", "program": "Our DFT code (PAW, 500 eV)", "known_error": "The permittivity was a median of 4% from measurements at room temperature, on 39 crystals, but four of the five measured above 30 came out 18 to 110% too high. The inverse capacitance failed its check, and in trials on about 40 stacks a thicker film, a tighter relaxation or an electrode's finer k-mesh moved it by up to 0.8 m²/F, but for one that then fell into another structure.", "errors_from_the_lines_bend_and_any_leak_alone": {"permittivity": 0.03, "inverse_capacitance_m2_per_F": 0.08}, "static_permittivity": 7.13, "inverse_interface_capacitance_m2_per_F": -2.3, "added_oxide_thickness_A": -0.8}, "with_frozen_ions": {"method": "r²SCAN+rVV10, on 5×4 k-points with 0.15 eV of Gaussian smearing. A charged sheet over the film draws in 3×10¹² holes per cm², and the values come from a straight line through the potential's change in the film. The ions are frozen. Electrons were tried first, with frozen ions, and gave no value.", "program": "Our DFT code (PAW, 500 eV)", "known_error": "The permittivity was 5% too high on average, against 36 measured crystals. This inverse capacitance wasn't compared with measurements. A k-mesh twice as fine moved it by up to 0.3 m²/F on ten electrodes. VASP repeated it within 0.5 on five of the six stacks that had a value in both codes.", "errors_from_the_lines_bend_and_any_leak_alone": {"permittivity": 0.02, "inverse_capacitance_m2_per_F": 0.1}, "electronic_permittivity": 4.48, "inverse_interface_capacitance_m2_per_F": -1.0, "added_oxide_thickness_A": -0.3}, "bulk_crystal": {"method": "The dielectric response of the film's bulk crystal in r²SCAN+rVV10, along the film's normal, at 0 K and in a fixed cell", "program": "our DFT code", "known_error": "Against measurements, the electronic value was 5% too high on average (41 crystals). The static one was a median of 5% off (43), but up to 60% too high where a mode is soft, and over three times too high in rutile.", "pressure_at_this_lattice_GPa": -1.2, "static_permittivity": 6.94, "electronic_permittivity": 4.47}, "structure": {"about": "As relaxed above. The first 136 atoms are the film's.", "cell_in_the_plane_A": [[5.106, 0.0], [0.0, 7.221]], "symbols": "B N B N B N B N B N B N B N B N B N B N B N B N B N B N B N B N B N B N B N B N B N B N B N B N B N B N B N B N B N B N B N B N B N B N B N B N B N B N B N B N B N B N B N B N B N B N B N B N B N B N B N B N B N B N B N B N B N B N B N B N B N B N B N B N B N B N B N B N Ag Ag Ag Ag Ag Ag Ag Ag Ag Ag Ag Ag Ag Ag Ag Ag Ag Ag Ag Ag Ag", "positions_A": "5.81 6.29 36.76; 1.98 2.02 36.97; 1.98 1.05 35.75; 5.81 0.18 35.73; 0.70 2.86 34.41; 1.98 1.96 34.42; 1.98 1.06 33.15; 0.70 0.16 33.15; 0.70 2.87 31.87; 1.98 1.96 31.87; 1.98 1.06 30.60; 0.70 0.16 30.60; 0.70 2.87 29.32; 1.98 1.97 29.32; 1.98 1.06 28.05; 0.70 0.16 28.05; 0.70 -0.74 26.77; 1.98 1.97 26.77; 1.98 1.06 25.50; 0.70 0.16 25.50; 0.70 2.87 24.22; 1.98 1.97 24.22; 1.98 1.06 22.95; 0.70 0.16 22.95; 0.70 -0.74 21.67; 1.98 1.97 21.67; 1.98 1.06 20.40; 0.70 0.16 20.40; 0.70 6.47 19.14; 1.98 1.96 19.13; 1.98 1.05 17.80; 0.70 0.17 17.82; 0.69 6.29 16.79; 1.99 2.02 16.59; 5.81 2.68 36.76; 1.98 5.63 36.97; 1.98 4.66 35.75; 5.81 3.79 35.73; 0.70 6.47 34.41; 1.98 5.57 34.42; 1.98 4.67 33.15; 0.70 3.77 33.15; 0.70 6.48 31.87; 1.98 5.58 31.87; 1.98 4.67 30.60; 0.70 3.77 30.60; 0.70 6.48 29.32; 1.98 5.58 29.32; 1.98 4.67 28.05; 0.70 3.77 28.05; 0.70 2.87 26.77; 1.98 5.58 26.77; 1.98 4.67 25.50; 0.70 3.77 25.50; 0.70 6.48 24.22; 1.98 5.58 24.22; 1.98 4.67 22.95; 0.70 3.77 22.95; 0.70 2.87 21.67; 1.98 5.58 21.67; 1.98 4.68 20.40; 0.70 3.77 20.40; 0.70 2.86 19.13; 1.98 5.58 19.12; 1.97 4.67 17.81; 0.70 3.79 17.83; 0.71 2.73 16.75; 1.96 5.61 16.58; 3.25 6.29 36.76; 4.53 2.02 36.97; 4.53 1.05 35.75; 3.25 0.18 35.73; 3.25 2.86 34.41; 4.53 1.96 34.42; 4.53 1.06 33.15; 3.25 0.16 33.15; 3.25 2.87 31.87; 4.53 1.96 31.87; 4.53 1.06 30.60; 3.25 0.16 30.60; 3.25 2.87 29.32; 4.53 1.97 29.32; 4.53 1.06 28.05; 3.25 0.16 28.05; 3.25 -0.74 26.77; 4.53 1.97 26.77; 4.53 1.06 25.50; 3.25 0.16 25.50; 3.25 2.87 24.22; 4.53 1.97 24.22; 4.53 1.06 22.95; 3.25 0.16 22.95; 3.25 -0.74 21.67; 4.53 1.97 21.67; 4.53 1.06 20.39; 3.25 0.16 20.39; 3.25 -0.75 19.12; 4.53 1.96 19.12; 4.53 1.04 17.80; 3.25 0.17 17.81; 3.26 6.34 16.67; 4.53 2.03 16.59; 3.25 2.68 36.76; 4.53 5.63 36.97; 4.53 4.66 35.75; 3.25 3.79 35.73; 3.25 6.47 34.41; 4.53 5.57 34.42; 4.53 4.67 33.15; 3.25 3.77 33.15; 3.25 6.48 31.87; 4.53 5.58 31.87; 4.53 4.67 30.60; 3.25 3.77 30.60; 3.25 6.48 29.32; 4.53 5.58 29.32; 4.53 4.67 28.05; 3.25 3.77 28.05; 3.25 2.87 26.77; 4.53 5.58 26.77; 4.53 4.67 25.50; 3.25 3.77 25.50; 3.25 6.48 24.22; 4.53 5.58 24.22; 4.53 4.67 22.95; 3.25 3.77 22.95; 3.25 2.87 21.67; 4.53 5.58 21.67; 4.53 4.68 20.40; 3.25 3.77 20.40; 3.25 2.86 19.14; 4.53 5.58 19.13; 4.53 4.67 17.80; 3.25 3.79 17.83; 3.25 2.70 16.80; 4.53 5.62 16.58; 4.91 2.32 6.00; 2.36 2.32 7.27; 4.92 2.33 8.76; 2.36 2.33 10.13; 4.89 2.33 11.55; 2.34 2.34 12.98; 4.91 2.30 14.27; 1.51 4.73 6.00; 4.06 4.73 7.27; 1.51 4.74 8.76; 4.07 4.74 10.15; 1.53 4.73 11.60; 4.09 4.73 13.04; 1.54 4.67 14.40; 3.21 7.14 6.00; 0.66 7.14 7.27; 3.22 7.14 8.76; 0.66 7.14 10.14; 3.21 7.14 11.57; 0.66 7.11 13.00; 3.19 7.19 14.34"}, "run_times": ["structure search with the learned potential PET-MAD and D3 (157 atoms): 373 s on 16 vCPUs (Intel Xeon).", "r²SCAN+rVV10 relaxation of the stack in our DFT code (157 atoms): 438 s on 32 vCPUs (AMD EPYC).", "r²SCAN+rVV10 gating of the stack with frozen ions in our DFT code, 2 runs (157 atoms): 465 to 477 s each on 16 vCPUs (AMD EPYC).", "r²SCAN+rVV10 gating of the stack with relaxed ions in our DFT code (157 atoms): 1,328 s on 32 vCPUs (AMD EPYC).", "r²SCAN+rVV10 dielectric response of the bulk crystal in our DFT code (2 atoms): 13 s on 16 vCPUs (AMD EPYC)."]}